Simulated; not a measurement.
{"formula": "SrPt5Sb2", "space_group": "Immm", "property": "optical response and colour of a metal", "method": {"name": "r²SCAN", "program": "dft", "known_error": "In our tests on 21 metals, its reflectance near 633 nm missed the measured one by 4 percentage points in the median, but by 19 to 28 in copper, TiN and AuAl₂, and in an earlier test by 38 in VN."}, "notes": ["The spectrum is that of independent particles, without local fields or spin–orbit coupling. The free electrons' damping isn't calculated, but taken as 0.1 eV. The transitions between bands are smeared by 0.1 eV, and their lifetimes, which would smooth peaks and dips, are left out.", "A reflectance is a flat surface's at normal incidence, and the colour is that of its mirror reflection in daylight. They and ε are means over polarisations. The film is free-standing and has that mean ε, and the sunlight is AM1.5G. The sphere is far smaller than the wavelength, and a value for a range is a mean over photon energy.", "The lowest plasmon is taken as the first energy at which ε₁ rises through zero with an ε₂ under 2, or under 5 if that zero is sharp. The strongest peak of energy loss can lie far higher. Over 8 eV ε₁ often grazes zero, so the plasmon can be many eV wide, and another zero could have counted. Its energy hasn't been tested against measurement."], "values": {"unscreened_plasma_energy_of_free_electrons_eV": 3.6, "least_unscreened_plasma_energy_over_polarisations_eV": 3.37, "polarisation_of_plasmon_and_onset": "along c", "lowest_plasmon_eV": 12.47, "interband_onset_eV": null, "reflectance_percent": {"450 nm": 45, "550 nm": 54, "633 nm": 57, "650 nm": 57}, "permittivity_at_633_nm": {"ε1": -4.3, "ε2": 17}, "interband_ε2": {"0.5 eV": 70, "0.75 eV": 46, "1 eV": 33, "1.25 eV": 28, "1.5 eV": 22, "2 eV": 16, "3 eV": 8.5, "5 eV": 7.1}, "plasmonic_quality_−ε1/ε2_at_633_nm": 0.25, "colour_CIELAB": {"L*": 79, "a*": -1, "b*": 9, "C*": 9}, "sunlight_absorbed_by_an_opaque_piece_percent": 41, "daylight_through_a_10_nm_film_percent": 30, "width_of_hyperbolic_range_eV": 0.0, "absorption_of_a_small_sphere_in_water_um2_per_um3": {"400 to 700 nm": 22, "700 to 1350 nm": 5.8}, "mean_interband_ε2_from_800_to_2500_nm": 37}, "structure": {"cell": {"a": 4.174, "b": 7.245, "c": 10.639}, "sites": [["Sr", "2a", 0, 0, 0], ["Pt", "2d", 0.5, 0, 0.5], ["Pt", "8l", 0, 0.1925, 0.3679], ["Sb", "4j", 0.5, 0, 0.2531]], "relaxed_in": "r²SCAN", "starting_structure": "a calculated one from the Alexandria database"}, "ground_state": {"method": "r²SCAN", "program": "dft", "energy_above_hull_meV_per_atom": 107, "magnetic_order": "none"}, "notes_on_the_results": {"notes": ["The free electrons' plasma energy is 3.60 eV (3.6 along a, 3.4 along b and 3.8 along c). The plasmon is given for light polarised along c, where the crystal conducts best. That polarisation's ε₁ first rises through zero at 3.61 eV, but with an ε₂ of 6.6 that is too damped to count as a plasmon. The lowest zero that is sharp, or has little loss, is the plasmon at 12.47 eV.", "For light polarised along c, the ε₂ of the transitions between bands is already over 1 at 0.3 eV, the lowest energy that is looked at, so no onset is given. A clear window, in which it stays under 1 just above the plasmon, is looked for only where the plasmon lies under 5 eV.", "At 633 nm, by axis, ε is −0.34 + 17i along a, −4.2 + 17i along b and −8.4 + 17i along c. Depending on the polarisation, it reflects 51% along a, 57% along b and 63% along c, a contrast of 11 points by the unrounded values.", "The absorption of a small sphere of it in water has no strong, clear peak between 0.5 and 5 eV, but rises to 52 μm² per μm³ by 5 eV. The sphere's plasmon needs ε₁ near −3.5 and a small ε₂.", "From 6.81 eV to 8 eV, the highest that is looked at, ε₁ is negative for one polarisation and positive for another, and that is the widest of several such stretches. But to count as hyperbolic it has to be larger in size than ε₂ in both, and no such range is 0.05 eV wide. Within that stretch it comes nearest at 7.72 eV, where ε is 0.23 + 4.8i along a, −1.0 + 5.4i along b and 0.92 + 4.9i along c."]}, "run_times": {"this_property": ["r²SCAN single point with independent-particle optics (8 atoms, 384 k-points, 96-point k-mesh for the optics, 144 bands, k·p interpolation between the k-points): 1.9 min on 4 vCPUs (Intel Xeon)."]}}